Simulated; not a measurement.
{"formula": "Mg2Rh6C", "space_group": "Fm-3m", "property": "Bader charges", "method": {"name": "r²SCAN, with Bader's analysis of the density", "program": "our DFT code", "known_error": "In our tests on over 100 crystals, our DFT code's and VASP's mean charges of an element differed by 0.01 e in the median, and by about 0.3 e at most, in perchlorates, where our DFT code's match a calculation with all the electrons."}, "notes": ["A Bader charge is not an oxidation state: in a salt it's usually smaller, and in an alloy it also counts how the atoms share the space.", "Our own script averages the atoms' charges, and gives any maximum of the density on a bond between two like atoms of a non-metal or metalloid to those atoms.", "Electrons between the atoms, as in an electride, count as an atom's unless the density has a maximum there."], "structure": {"cell": {"a": 7.86}, "sites": [["Mg", "8c", 0.25, 0.25, 0.25], ["Rh", "24e", 0.2567, 0, 0], ["C", "4a", 0, 0, 0]], "relaxed_in": "r²SCAN", "starting_structure": "a calculated one from the Alexandria database"}, "values": {"mean_charges_e": {"Mg": 1.63, "Rh": -0.43, "C": -0.66}, "mean_basin_volumes_Å3": {"Mg": 5.1, "Rh": 17.4, "C": 6.8}}, "ground_state": {"method": "r²SCAN", "program": "our DFT code", "energy_above_hull_meV_per_atom": 0, "magnetic_order": "none"}, "run_times": {"this_property": ["Our DFT code, r²SCAN single point with Bader charges (9 atoms, 9×9×9 k-mesh): 15 s on 4 vCPUs (AMD EPYC)."]}}